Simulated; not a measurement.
{"formula": "AlC3NS2Cl5", "space_group": "P-1", "property": "relaxed structure and formation energy", "method": {"name": "r²SCAN+rVV10", "program": "dft", "known_error": "On crystals of molecules or chains in our tests, it missed measured formation enthalpies by 0.07 eV per atom and volumes by 3% on average. Its competing phases and elements may have used any of our builds. Put on one zero, their energies agreed within 0.13 meV per atom in nine of ten, but about one magnetic run in fifty ended in another state."}, "notes": ["A learned potential took the relaxation's first steps, and DFT finished it. No distortion of lower symmetry was looked for, except any that an order of spins or orbitals brings, so the crystal may be unstable against one.", "The hull is built from a list of measured and predicted phases of these elements, in the same method. Most of those were relaxed by a learned potential and then loosely by DFT, which in a few left the potential's cell as it was.", "The cohesive energy is relative to free atoms, and not to free molecules.", "A label such as C1 counts that element's sites, in the structure's order.", "Our list of phases has no other structure of this formula, so none was compared."], "caution": "Some of these results are doubtful; see the notes after them.", "values": {"formation_energy_eV_per_atom": -0.62, "energy_above_hull_meV_per_atom": 92, "cohesive_energy_eV_per_atom": 4.32, "band_gap_eV": 0.9, "gap_is_direct": true, "least_direct_gap_eV": 0.9, "density_g_per_cm3": 2.04, "volume_Å3_per_atom": 21.59, "magnetic_order": "none", "dimensions_of_bonding": 0, "is_polar": false, "nearest_neighbours_Å": {"C–N": 1.34, "C–C": 1.39, "N–S": 1.56, "C–Cl": 1.69, "C–S": 1.71, "Al–Cl": 2.14}, "neighbours": {"Al": "4 Cl (2 at 2.14, 1 at 2.15 and 1 at 2.17 Å) [AlCl₄ tetrahedron, angles 105 to 113°]", "C1": "1 N at 1.34 Å and 2 C at 1.41 and 1.44 Å", "C2": "2 C at 1.39 and 1.41 Å (117° apart) and 1 Cl at 1.69 Å", "C3": "2 C at 1.39 and 1.44 Å (122° apart) and 1 S at 1.71 Å", "N": "1 C at 1.34 Å and 1 S at 1.56 Å (C–N–S 116°)", "S1": "1 N at 1.56 Å and 1 S at 2.04 Å (N–S–S 101°)", "S2": "1 C at 1.71 Å and 1 S at 2.04 Å (C–S–S 91°)", "Cl1, Cl3, Cl4 and Cl5": "1 Al at 2.14 to 2.17 Å", "Cl2": "1 C at 1.69 Å"}, "lowest_mixture_of_other_formulas": [{"formula": "AlCl3", "space_group": "C2/m", "share_of_atoms": 0.333, "formation_energy_eV_per_atom": -1.856, "structure_is_from": "the Materials Project"}, {"formula": "S2Cl2", "space_group": "Fdd2", "share_of_atoms": 0.333, "formation_energy_eV_per_atom": -0.269, "structure_is_from": "the Materials Project"}, {"formula": "C", "share_of_atoms": 0.25}, {"formula": "N2", "space_group": "P4_2/mnm", "share_of_atoms": 0.083, "formation_energy_eV_per_atom": -0.047, "structure_is_from": "the Materials Project"}], "energy_above_that_mixture_meV_per_atom": 92}, "measured": ["Measured at 293 K: a = 7.202 Å, b = 7.229 Å, c = 11.284 Å, α = 104.75°, β = 100.97° and γ = 99.64° (Journal of the American Chemical Society, 1997; COD 4117085). The relaxed volume is 4.6% smaller. In the measured cell, the relaxed fractional coordinates put every atom within 0.11 Å of its measured place.", "Measured: volume 22.63 Å³/atom (293 K, diffraction)."], "structure": {"cell": {"a": 6.973, "b": 7.133, "c": 11.359, "alpha": 105.89, "beta": 101.88, "gamma": 98.92}, "sites": [["Al", "2i", 0.2002, 0.2049, 0.3096], ["C", "2i", 0.3285, 0.4844, 0.9056], ["C", "2i", 0.3445, 0.6026, 0.0307], ["C", "2i", 0.4845, 0.3828, 0.8768], ["N", "2i", 0.1719, 0.4638, 0.8086], ["S", "2i", 0.1781, 0.3329, 0.6747], ["S", "2i", 0.4435, 0.2482, 0.7203], ["Cl", "2i", 0.0863, 0.9381, 0.8226], ["Cl", "2i", 0.1641, 0.7244, 0.0667], ["Cl", "2i", 0.2143, 0.5046, 0.4224], ["Cl", "2i", 0.2424, 0.0258, 0.4356], ["Cl", "2i", 0.4384, 0.2074, 0.2172]], "relaxed_in": "r²SCAN+rVV10", "before_relaxation": {"source": "a measured one from the Crystallography Open Database", "space_group": "P-1", "cell": {"a": 7.202, "b": 7.229, "c": 11.284, "alpha": 104.75, "beta": 100.97, "gamma": 99.64}, "sites": [["Al", "2i", 0.1986, 0.2028, 0.3076], ["C", "2i", 0.3334, 0.4835, 0.9085], ["C", "2i", 0.35, 0.5993, 0.0314], ["C", "2i", 0.4836, 0.3849, 0.8789], ["N", "2i", 0.1802, 0.4615, 0.8122], ["S", "2i", 0.1862, 0.3307, 0.6796], ["S", "2i", 0.4421, 0.2513, 0.7225], ["Cl", "2i", 0.0757, 0.9392, 0.8197], ["Cl", "2i", 0.1751, 0.7177, 0.0681], ["Cl", "2i", 0.2079, 0.4946, 0.4137], ["Cl", "2i", 0.2455, 0.0297, 0.4351], ["Cl", "2i", 0.4248, 0.2069, 0.2111]]}}, "notes_on_the_results": {"notes": ["The strongest bonds, judged by their lengths, form separate C₆N₂S₄Cl₂ and AlCl₄ groups, and the shortest contact between those is S–Cl at 3.09 Å.", "The formation energy is relative to fcc Al, graphite, N₂ molecules, orthorhombic S₈ and Cl₂ molecules.", "No moments survive from a start with parallel spins.", "The band gap is direct, at the zone-boundary point k = (0.5, −0.5, 0). Here k is in the reciprocal axes of the conventional cell.", "In our tests on crystals of molecules, so narrow a gap in r²SCAN+rVV10 was typically 25 to 40% narrower than HSE06's, which may itself be too narrow."]}, "run_times": {"relaxation_and_ground_state": ["The learned potential PET-MAD, first guess at the structure, which DFT may not use (24 atoms): 22 s on 4 vCPUs (AMD EPYC).", "r²SCAN+rVV10 single point (24 atoms, 24 k-points, spin-polarised): 9 s on 16 vCPUs (AMD EPYC).", "r²SCAN+rVV10 relaxation, 2 runs (24 atoms): 14 s (84 k-points, 2 steps) and 20 s (40 k-points, 10 steps) on 16 vCPUs (AMD EPYC).", "r²SCAN+rVV10 single point with band energies, 2 runs (24 atoms, 60 k-points): 12 s (bands at 32 k-points) and 13 s (bands at 154 k-points) on 16 vCPUs (AMD EPYC).", "Together these used 20 vCPU-minutes."]}}